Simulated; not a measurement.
{"formula": "Ce2MgCu2", "space_group": "P4/mbm", "property": "magnetic moments under pressure", "method": {"name": "r²SCAN, from cells of slightly less and more volume with the shape and atoms relaxed, at 0 K", "program": "dft", "known_error": "In our tests of r²SCAN on three strongly magnetic metals, the net moment's fall with pressure was within 12% of the measured one in two of them, but three times too small in YFe₂, and in 29 crystals whose d ln m/d ln V was 1 or more, another meta-GGA found no magnetic order in half, and typically differed by a factor of two in the rest."}, "notes": ["The remaining notes are on the crystal's structure and ground state.", "r²SCAN leaves the 4f electron of trivalent Ce at the Fermi level, which can make an insulator a metal. A partly filled 4f shell has several states in r²SCAN, and a calculation can end in one that is up to 0.1 eV per atom above the lowest.", "r²SCAN can give a metal moments that are too large, or that the real one lacks, and can choose the wrong order."], "caution": "Some of these results are doubtful; see the notes after them.", "values": {"log_moment_slope_with_log_volume": null, "hydrostatic_bulk_modulus_GPa": null}, "structure": {"cell": {"a": 7.893, "c": 3.756}, "sites": [["Ce", "4g", 0.1707, 0.6707, 0], ["Mg", "2b", 0, 0, 0.5], ["Cu", "4h", 0.3808, 0.8808, 0.5]], "relaxed_in": "r²SCAN", "starting_structure": "a calculated one from the Materials Project"}, "ground_state": {"method": "r²SCAN", "program": "dft", "energy_above_hull_meV_per_atom": 0, "magnetic_order": "antiferromagnetic"}, "notes_on_the_results": {"notes": ["Under pressure the cell's shape doesn't follow smoothly, so the numbers that follow may be far off, and don't count as results. With 2% less and more volume (steps of 0.02 in ln V), and the shape and atoms relaxed, in the same magnetic order, the pressure changes by +1.10 and −1.00 GPa, which is a bulk modulus of 52.6 GPa. Each 1% of volume changes a by 0.27% and c by 0.46%. The integral of the spin density's size, which is 0.46 μB per atom, changes by −0.68% when squeezed and by +4.73% when stretched. Those make no single slope, as where the spin state changes. The squeezed side alone gives a d ln m/d ln V of 0.34 and the stretched side 2.37, and neither counts as a result.", "Its elastic constants didn't settle whether the structure is mechanically stable, and these results are for it with its symmetry kept."]}, "run_times": {"this_property": ["r²SCAN relaxation in a fixed cell, 8 runs (20 atoms, 256 k-points, spin-polarised): from 7.2 min (3 steps) to 10 min (4 steps) on 16 vCPUs (AMD EPYC), summing to 67 min.", "r²SCAN relaxation in a fixed cell (20 atoms, 256 k-points, spin-polarised, 4 steps): 18 min on 32 vCPUs (AMD EPYC).", "Together these used 27 vCPU-hours."]}}